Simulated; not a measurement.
{"formula": "Ag2GeTe2S", "space_group": "Cmc2_1", "property": "point defect", "of": {"defect": "Te vacancy"}, "method": {"name": "HSE06 supercell at one k-point, with the atoms held where r²SCAN+rVV10 left them after a search in PBEsol, and corrected for its size", "program": "VASP 6.6.1, with our DFT code for the band gap and the permittivities, and pydefect 0.10.1 for the correction", "known_error": "Seven anion vacancies' levels were 0.5 eV from measured ones on average."}, "notes": ["The remaining notes are on the crystal's structure and ground state.", "r²SCAN+rVV10 puts Cu's and Ag's filled d levels too high, so such a compound's gap is typically 0.6 to 1.1 eV too narrow, and can close."], "caution": "Some of these results are doubtful; see the notes after them.", "structure": {"cell": {"a": 13.102, "b": 7.352, "c": 6.824}, "sites": [["Ag", "8b", 0.1386, 0.1679, 0], ["Ge", "4a", 0, 0.355, 0.4977], ["Te", "8b", 0.1633, 0.1932, 0.3988], ["S", "4a", 0, 0.3616, 0.8517]], "relaxed_in": "r²SCAN+rVV10", "starting_structure": "a calculated one from the Alexandria database"}, "values": {"host_band_gap_eV": 0.68, "stable_charges": [0], "further_charges_may_be_stable": true, "transition_levels": []}, "ground_state": {"method": "r²SCAN+rVV10", "program": "our DFT code", "energy_above_hull_meV_per_atom": 59, "magnetic_order": "none"}, "notes_on_the_results": {"notes": ["Charges from +2 to 0 were calculated, in a supercell of 48 atoms whose images lie 10.0 Å apart. There, at one mean-value k-point, away from Γ, VASP relaxed six defect structures with PBEsol, and then, with r²SCAN+rVV10, the best at each charge that the defect held. A relaxation stops, often at its first step in the second functional, once it is predicted to gain under 4 meV more in the first or 8 meV in the second, and that gain is counted. One that runs out of steps may have up to 50 meV left. The size correction (after Kumagai and Oba) uses a static permittivity of 12.4 to 16.2 by axis, from our DFT code's perturbation theory with r²SCAN. That functional gives this crystal a direct gap of only 0.48 eV, so the permittivity is a rough one, from a coarse k-mesh that avoids the points of high symmetry.", "VASP then ran HSE06 on one of the defect's structures and on the perfect cell, with the atoms held. Those are the states that were stable in r²SCAN or might become so, and the hybrid hasn't tested any other charge. The valence-band top is the perfect cell's highest level, moved by r²SCAN's step from its k-point to the true top, and the gap of 0.7 eV is HSE06's by our DFT code. These values leave out spin–orbit coupling, which narrows the ground state's gap by 0.03 eV.", "The defect is neutral at every Fermi level, with no level found in the gap. No positive state was found to be stable in the gap. No negative state was found to be stable in the gap.", "Counting from the valence-band top, the study from r²SCAN+rVV10's energies, in the same gap, has no level in the gap.", "At a charge of 0, its nearest Ge (at first 2.54 Å away) moves about 0.5 Å inwards, and its 3 nearest Ag (at first 2.75 to 2.87 Å away) move by 0.4 to 0.8 Å outwards.", "No run was made at a negative charge, since the search stops where PBEsol shows no level of the defect's own for more electrons, so such a state isn't ruled out."]}, "run_times": {"this_property": ["Our DFT code, r²SCAN single point, 2 runs (12 atoms): 17 s (36 k-points) and 28 s (120 k-points) on 4 vCPUs (AMD EPYC).", "Our DFT code, r²SCAN single point with band energies, 2 runs (12 atoms, 72 k-points): 29 s (bands at 22 k-points) and 3.0 min (bands at 86 k-points) on 4 vCPUs (AMD EPYC).", "Our DFT code, HSE06 single point with band energies, 2 runs (12 atoms, 48 k-points): 3.8 min (bands at 4 k-points) and 3.8 min (bands at 5 k-points) on 16 vCPUs (AMD EPYC).", "Our DFT code, HSE06 single point (12 atoms, 48 k-points): 2.4 min on 16 vCPUs (AMD EPYC).", "Our DFT code, r²SCAN single point with band energies (12 atoms, 64 k-points, bands at 4 k-points): 19 s on 4 vCPUs (AMD EPYC).", "Our DFT code, r²SCAN DFPT permittivity and Born charges with their ground state (12 atoms, 36 k-points): 4.6 min on 16 vCPUs (AMD EPYC).", "Our DFT code, r²SCAN DFPT Γ-point phonons with their ground state (12 atoms, 36 k-points): 36 min on 16 vCPUs (AMD EPYC).", "pydefect, finite-size charge corrections, 3 runs: 3 s each on 4 vCPUs (AMD EPYC), summing to 9 s.", "Its runs, timed or not, include those on the perfect crystal, and the semilocal search for the defect's structures."]}}